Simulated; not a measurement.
{"step": "SiH2Cl2* → SiHCl2* + H*", "covered_by": "(Cp)*, 7 in the cell, or 3.9 a nm²", "abbreviations": {"Cp": "cyclopentadienyl, C5H5"}, "face": "C54-TiSi₂(111)", "about": "Part of a network of reactions for the thermal atomic layer deposition of TiSi2 on itself. The slab was cut from the crystal at rev-vdW-DF2's lattice (a = 4.805, b = 8.267, c = 8.541 Å), and is 6.9 Å thick, with its lowest 42% of atoms held and Si outermost. In rev-vdW-DF2 it had the lowest surface energy of 26 endings of 9 low-index faces that aren't polar, each in its smallest cell, at chemical potentials midway between those of the film's equilibria with its two neighbouring solids. In rev-vdW-DF2's tests of this slab with Cl, CO and an adatom, a finer k-mesh than the energies' moved an energy of adsorption by up to 0.01 eV (1.1%), a wider cell (where the site was the same) by 0.006 eV (0.5%), and more held layers by 0.04 eV (3.5%), where the percentages are of those energies' mean size. The film is taken to be this form of the crystal, though it may grow in another, or be amorphous.", "method": "Plane-wave PAW DFT in our DFT code. rev-vdW-DF2 made the structures and vibrations, from starts that learned potentials proposed, and r²SCAN+rVV10, optB88-vdW and RPBE are single points on those structures. optB88-vdW is close kin to rev-vdW-DF2, so their agreement shows little. RPBE has no dispersion, so it binds large fragments too weakly, to the slab and to each other. A star marks what is adsorbed. Energies are electronic, with no zero-point energy unless they say so. PET-MAD ran with D3 dispersion. The slab is Ti32Si64, with its lowest 40 atoms held, in a cell of 1.82 nm² by 25 Å, with a dipole correction. Its k-mesh is 2×2 shifted for structures and 2×2 shifted for energies, which are extrapolated from a Gaussian smearing of 0.2 eV. Each energy had a search for lower electronic states. rev-vdW-DF2's also tested for a magnet, and the other methods have spin only where it found one. In a bond or a structure the slab's atoms are marked (s) and the layer's (l), and z is from the slab's highest atom under the layer alone. Atoms count as bonded within 1.22 times the sum of their covalent radii plus 0.1 Å, and hollows of different stacking aren't told apart. Wavenumbers are with the slab held still, so by the reduced mass the stretch of a bond to one of its atoms is too low, by up to about half where that atom is much the lighter. The layer is held still too, so the stretch of a heavy atom's bond to one of its light atoms can be several times too low. The layer's copies are spectators, and whatever the equation names is added to them. Every structure has that same count, which stay whole on the slab but are arranged anew, and its energy is taken against the layer alone, as its own search arranged it, which needn't be the lowest way. What is added can squeeze the spectators into the rest of a small cell, which can cost more than on a wide face at this coverage. Only a metal atom that is added, bare or in a complex, may bond to spectators, and not if one of its ligands is their like. Any other bond to one counts as another species, and so as another step. Whether such a layer would form, or last at a process's temperature, isn't tested here. Each reactant and product is at its lowest found, in a cell of its own with the whole layer. But SiH2Cl2* was sought by landing the free molecule, so a lower form may lie behind a barrier. A path may pass through such a form, and the values still count from the given one.", "the_layer_alone_in_rev-vdW-DF2": {"copies_by_their_bonds": {"C to 1 Si": 6, "C to 1 Si and 1 Ti; H to 1 Ti": 1}}, "search": "The learned potential PET-MAD began 18 scans and 40 guesses with the bonds half made, tried tops in 64 further arrangements of the spectators, and refined the lowest. DFT tried 3 of its lowest paths, and a lower one may exist. Moves between sites, of the spectators too, are taken to be faster than the step.", "known_errors": ["Against 15 barriers of small molecules on Ru, Rh, Ir and NiAl, derived from measurements (three are those of functionals that match molecular beams, one of them RPBE), the mean absolute error was 0.41 eV (46% of the mean size) in rev-vdW-DF2, 0.50 (55%) in r²SCAN+rVV10, 0.35 (39%) in optB88-vdW and 0.16 (18%) in RPBE. On average rev-vdW-DF2 put the 7 from the gas 0.56 eV (77%) too low, the 5 splittings on the surface 0.29 eV (31%) too low and the 3 recombinations 0.28 eV (22%) too high. In rev-vdW-DF2, 29 differences between them of over 0.2 eV (0.87 on average) were 58% off, and 86% had the right sign. So rev-vdW-DF2 missed our pass mark (0.2 eV and 25%, with differences under 50% off and 85% right in sign). RPBE met it. Trends between faces are barely tested. No measured case had a halogen, a precursor or a large ligand, or was on Mo or a silicide.", "That check is of clean faces. Among spectators only two values were checked, water's binding among O on Ru and CO's barrier to burning among O on Rh (with 0.44 of a layer, against the measured 0.5), and the mean absolute error was 0.18 eV (20% of the mean size) in rev-vdW-DF2, 0.33 (37%) in r²SCAN+rVV10, 0.18 (21%) in optB88-vdW and 0.27 (30%) in RPBE. These are too few for a pass.", "A lower arrangement may exist. A fragment that is no step's reactant has seldom had such a start.", "Of 161 random states and tops on covered faces, a search twice as long from another seed found one lower by over 0.1 eV for 29 (18%), by 1.12 eV at most, and only a higher one for 25. It found one for 1 of the 2 that had none.", "In 14 random cases with no spin in the narrower cells, VASP's r²SCAN+rVV10 gave the saddles' heights over their two ends within 0.008 eV of this program's on average (1.0% of their mean size), and 0.04 eV at worst."], "outcome": "The top is a saddle that was converged on DFT's forces, with a negative curvature along its mode. DFT relaxations from its two sides gave the structures before and after it. Those could stop at 0.05 eV/Å, so either may be a shelf and no true minimum. The saddle's mode hardly changes the reacting Si–H distance, so it's mainly another motion, such as a turn, a slide or an approach to the slab.", "top_above_the_reactants_eV": {"covered": {"rev-vdW-DF2": 0.98, "r²SCAN+rVV10": 1.07, "optB88-vdW": 0.95, "RPBE": 1.82, "range": "0.87 eV, 72% of their mean size (0.12 eV without RPBE)"}}, "top_above_the_free_molecule_eV": {"covered": {"rev-vdW-DF2": 0.63, "r²SCAN+rVV10": 0.71, "optB88-vdW": 0.47, "RPBE": 2.03, "range": "1.56 eV, 162% of their mean size (0.24 eV without RPBE)", "signs": "agree"}}, "top_above_the_products_eV": {"covered": {"rev-vdW-DF2": 0.98, "r²SCAN+rVV10": 1.0, "optB88-vdW": 0.85, "RPBE": 0.93, "range": "0.15 eV, 16% of their mean size (0.15 eV without RPBE)"}}, "reaction_energy_eV": {"covered": {"rev-vdW-DF2": 0.01, "r²SCAN+rVV10": 0.07, "optB88-vdW": 0.09, "RPBE": 0.88, "range": "0.87 eV, 331% of their mean size (0.08 eV without RPBE)", "signs": "too near zero to tell"}, "clean": {"rev-vdW-DF2": -0.51, "r²SCAN+rVV10": -0.47, "optB88-vdW": -0.53, "RPBE": -0.44}}, "rates": {"about": "By transition-state theory, at kT/h over the highest in free energy of the top and the two sides, with no tunnelling, diffusion or count of equivalent paths. Where two fragments meet, a constant is per site, and is to be multiplied by both coverages. The adsorbate's atoms vibrate harmonically on a rigid slab, with imaginary modes and those under 50 cm⁻¹ raised to that, which understates the entropy of what is loosely bound. They leave out the layer's own vibrations and the entropy of its arrangements.", "°C": [200, 300, 400], "forward": {"rev-vdW-DF2_zero_point_change_to_the_top_eV": -0.03, "rev-vdW-DF2_prefactor_over_the_top_at_300_°C_per_s": "9.1e+10", "log10_rate_constant_per_s": {"rev-vdW-DF2": [0.8, 2.6, 3.8], "r²SCAN+rVV10": [-0.2, 1.8, 3.1], "optB88-vdW": [1.2, 2.9, 4.1], "RPBE": [-8.1, -4.8, -2.4], "range": [9.3, 7.7, 6.5], "range_without_RPBE": [1.4, 1.1, 1.0]}}, "backward": {"rev-vdW-DF2_zero_point_change_to_the_top_eV": 0.0, "rev-vdW-DF2_prefactor_over_the_top_at_300_°C_per_s": "3.4e+12", "log10_rate_constant_per_s": {"rev-vdW-DF2": [2.2, 4.0, 5.3], "r²SCAN+rVV10": [1.9, 3.8, 5.1], "optB88-vdW": [3.5, 5.1, 6.2], "RPBE": [2.6, 4.3, 5.6], "range": [1.6, 1.3, 1.1], "range_without_RPBE": [1.6, 1.3, 1.1]}}, "from_the_gas": {"about": "Of an ideal gas that is trapped at every collision, and then either leaves or takes this step, on 15 sites a nm². It assumes a free way to where the path begins, which may be a ready hole in the layer, so the real chance may be orders of magnitude lower.", "collisions_per_site_and_s_at_10_Pa": [8000.0, 7300.0, 6700.0], "log10_chance_per_collision_if_the_way_in_is_free": {"rev-vdW-DF2": [-11.8, -10.5, -9.5], "r²SCAN+rVV10": [-12.6, -11.2, -10.1], "optB88-vdW": [-10.1, -9.1, -8.3], "RPBE": [-26.7, -22.8, -20.0], "range": [16.6, 13.7, 11.7], "range_without_RPBE": [2.5, 2.1, 1.8]}}}, "in_rev-vdW-DF2": {"apart": {"SiH2Cl2*": "it lies clear of the slab", "SiHCl2*": "Si to 1 Si and 1 Ti", "H*": "H to 1 Si and 1 Ti"}, "along_the_path": {"before": {"eV_against_the_top_on_the_structures_mesh": -0.11, "parting_Si2–H4_Å": 1.48, "bonded": "it lies clear of the slab"}, "top": {"eV_against_the_top_on_the_structures_mesh": 0.0, "parting_Si2–H4_Å": 1.57, "bonded": "Si to 1 Ti; H to 1 Ti"}, "after": {"eV_against_the_top_on_the_structures_mesh": -0.19, "parting_Si2–H4_Å": 2.42, "bonded": "Si to 1 Si and 1 Ti; H to 1 Si and 1 Ti"}}, "at_the_top": {"bonds_to_the_slab_Å": {"Si2–Ti(s)": [2.97], "H4–Ti(s)": [2.01]}, "own_bonds_Å": {"Cl1–Si2": 2.08, "Si2–H3": 1.47, "Si2–H4": 1.57, "Si2–Cl5": 2.09}, "bader_charge_e": -0.21, "bader_charges_e": {"Cl1": -0.74, "Si2": 2.56, "H3": -0.64, "H4": -0.66, "Cl5": -0.73}, "work_function_eV": {"the_layer_alone": 4.3, "with_it": 4.34}, "wavenumbers_cm-1": "44i 69 85 99 112 176 211 425 498 625 668 770 1050 1564 2218", "to_the_nearest_spectators_Å": ["H3–H(l) 1.89", "Cl1–H(l) 2.70", "Cl5–H(l) 2.74"], "structure_Å": "Cl1 0.00 0.00 2.79; Si2 1.68 0.55 1.69; H3 1.45 1.97 1.38; H4 2.15 -0.59 0.72; Cl5 3.27 0.54 3.04; Ti(s) 1.98 -0.05 -1.20; H(l) 0.22 3.27 1.97; H(l) 1.36 -1.70 4.40; H(l) 4.91 -1.23 1.75"}}, "notes": ["On the clean face's lowest proposed path DFT found no saddle, as it only falls towards the products, so there is no top to compare.", "SiH2Cl2* is bound differently on the clean face (Si to 2 Si and 1 Ti; H to 1 Si and 1 Ti), so the two faces' values are of unlike states.", "Some of the clean face's values are from a cell of another width.", "In RPBE the reactant lies above the free molecule at this structure, so barriers and rates from that state mean little there."], "doubts": ["Some of these results are doubtful; see the notes after them."], "notes_on_the_results": {"doubts": ["In rev-vdW-DF2 2 of 5 starts of SiH2Cl2* on the clean face didn't stay as they were. The lowest of those became SiHCl2* + H*, 0.19 eV below the given state, which may be short-lived.", "The top, with the layer, moves an atom of the slab by about 1.73 Å, so it doesn't simply lie on the face as that was cut."]}, "run_times": ["a search for a fragment's layers with the learned potential PET-MAD (216 atoms): 9,488 s on 16 vCPUs (AMD EPYC).", "anneals by molecular dynamics, and relaxations with a learned potential, and not DFT (166 atoms): 108 s on one shared H100.", "relaxations with a learned potential, and not DFT (166 atoms): 3 s on one shared H100.", "rev-vdW-DF2 relaxation of a slab in our DFT code, 5 runs (166 atoms): 396 to 634 s each on 16 vCPUs (AMD EPYC, Intel Xeon).", "rev-vdW-DF2 single point on a slab in our DFT code, with a search for lower electronic states, 3 runs (166 to 171 atoms): 70 to 536 s each on 16 vCPUs (AMD EPYC, Intel Xeon).", "a search for a fragment's poses with the learned potential PET-MAD (101 atoms): 494 s on 16 vCPUs (Intel Xeon).", "a search for a step's saddles with the learned potential PET-MAD, 2 runs (101 to 171 atoms): 1,732 to 3,275 s each on 16 vCPUs (AMD EPYC, Intel Xeon).", "a search for a fragment's poses among spectators with the learned potential PET-MAD (171 atoms): 1,004 s on 16 vCPUs (AMD EPYC).", "rev-vdW-DF2 search for a saddle and its ends in our DFT code, with the learned potential PET-MAD choosing the steps (171 atoms): 1,157 s on 16 vCPUs (AMD EPYC).", "r²SCAN+rVV10 single point on a slab in our DFT code, with a search for lower electronic states, 2 runs (166 to 171 atoms): 147 to 161 s each on 16 vCPUs (AMD EPYC, Intel Xeon).", "optB88-vdW single point on a slab in our DFT code, with a search for lower electronic states, 2 runs (166 to 171 atoms): 44 to 47 s each on 16 vCPUs (AMD EPYC).", "RPBE single point on a slab in our DFT code, with a search for lower electronic states, 2 runs (166 to 171 atoms): 36 to 40 s each on 16 vCPUs (AMD EPYC).", "rev-vdW-DF2 force constants of an adsorbate by finite differences in our DFT code (171 atoms): 1,622 s on 16 vCPUs (Intel Xeon)."]}